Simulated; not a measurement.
{"reaction": "TeEt2 + H2O → TeEt(OH) + C2H6", "what": "Exchange of Et in diethyltellurium with H2O, in the gas", "ligands": {"Et": "ethyl", "OH": "hydroxo"}, "about": "Each species is calculated as one uncharged molecule in vacuum, in its lowest form found, whatever its form in a real solid, liquid or vapour. Molecules are chosen to fill series, and some have never been made.", "series": ["Exchange of Et in MEt2 with H2O, in the gas", "Exchange of X in TeX2 with H2O, in the gas", "Exchange of Et in TeEt2 with a co-reactant, in the gas"], "method": {"program": "The DFT code, in Gaussian basis sets, with all electrons and scalar relativity (X2C).", "structures": "Shapes, conformers and spins were searched with the learned potential OrbMol-v2. The lowest few of each spin were then relaxed in PBE0-D3(BJ), which also gave the harmonic vibrations. That used x2c-TZVPPall on C and H, and the energies' basis on other atoms.", "energies": "Single points on those structures, each with a search for lower electronic states, in x2c-TZVPPall (quadruple zeta from K on) with added diffuse functions, and with no counterpoise correction. Open shells are unrestricted, and so is a singlet where that lowers it. Each species has the spin that is lowest in ωB97M-V, which is the main method. ωB97M(2) is a double hybrid.", "CCSD(T)": "On restricted Hartree–Fock orbitals, in x2c-TZVPPall, plus MP2's change on going to x2c-QZVPPall with added diffuse functions. Hf to Hg instead have cc-pwCVTZ-PP and cc-pwCVQZ-PP, with core potentials. The valence is correlated, with any shells just under it, and the rest is frozen. It isn't extrapolated to a complete basis.", "thermal_terms": "An ideal gas at 1 bar, of rigid rotors with PBE0-D3(BJ)'s unscaled harmonic vibrations. The entropy of modes under about 100 cm⁻¹ is damped by Grimme's formula. Only one conformer counts, so entropies and free energies of floppy molecules are rough. All the methods share these terms, and the spin–orbit shift.", "charges_and_bond_orders": "Intrinsic charges and spin populations come from the DFT code's own form of intrinsic atomic orbitals, and bond orders are Wiberg–Mayer indices in similar orbitals.", "spin_orbit_coupling": "Its shift is that of self-consistent two-component PBE0, in a triple-zeta basis with spin–orbit core potentials on heavy atoms. A light degenerate radical has its first-order lowering instead, and a free F, Cl or Br atom has its hydride's shift plus that lowering (an atom's from the DFT code's built-in PBE atom)."}, "check_against_measurements": "This reaction counts as unchecked, as the check had too few cases like it. On 30 measured exchange enthalpies (nearly all the mean, per ligand, of replacing all of a centre's halides, methyls or hydrides with HF or water), ωB97M-V is off by a mean of 5 kJ/mol (11%), and passes the marks that were set beforehand.", "check_of_the_search": "Of 139 random reactions that were searched again, with 2.5 times the effort and other random starts, 0 of 263 species and 2 of 32 saddles came out over 4 kJ/mol lower. The largest fall in a barrier was 41 kJ/mol (13%). The reaction enthalpies moved by a mean of 0.1 kJ/mol (0.04%). That leaves out 1 whose repeat hadn't ended.", "products_less_reactants": {"enthalpy_at_298_K_kJ_per_mol": {"ωB97M-V": 20.1, "PBE0-D3(BJ)": 25.7, "r²SCAN-D4": 16.5, "ωB97M(2)": 21.5, "CCSD(T)": 28.5}, "agreement": "The 5 values agree on its sign. They span 12 kJ/mol, or 60% of ωB97M-V's.", "its_parts_kJ_per_mol": {"ωB97M-V electronic energy": 21.1, "spin–orbit shift": -1.1, "PBE0-D3(BJ) zero-point energy": 2.9, "heating to 298 K": -2.7}, "PBE0-D3(BJ)_entropy_at_298_K_J_per_mol_K": 11, "ωB97M-V_Gibbs_energy_at_1_bar_kJ_per_mol": {"298 K": 17, "500 K": 14, "700 K": 12}, "D3(BJ)_dispersion's_part_of_PBE0's_value_kJ_per_mol": 7.5}, "barrier": {"path": "One step, in the reactant's spin, in which one molecule of the co-reactant binds to the centre, and passes a hydrogen to the leaving ligand's donor atom. No other mechanism was searched, and one may be faster. Any complex of the two reactants isn't calculated here. Where a Lewis acid meets a base such as NH3 or H2O, the barrier from their complex can be higher by 100 kJ/mol or more.", "search": "It's the lowest found in 24 tries with the learned potential OrbMol-v2, refined in PBE0-D3(BJ). Only the potential's own saddle, which lies close by, was followed downhill to both sides.", "check_against_measurements": "This kind of step is unchecked, as the check had no such case. A check on 9 measured activation energies (of β-hydride elimination from alkyls of B, Al and Ga, and of the decay of SiH4, Si2H6 and GeH4) missed its marks, as only 5 gave a saddle in PBE0. With ωB97M-V added for such saddles, 9 of the same cases give one, and ωB97M-V is off by a mean of 10 kJ/mol (6.3%), and most on Si2H6, whose saddle lies under its products. Its changes between like molecules are 83% off, and too few are clear for a verdict.", "from_the_separate_reactants_to_the_saddle_without_tunnelling": {"enthalpy_at_298_K_kJ_per_mol": {"ωB97M-V": 262.1, "PBE0-D3(BJ)": 248.4, "r²SCAN-D4": 234.1, "ωB97M(2)": 267.5, "CCSD(T)": 270.6}, "agreement": "The 5 values agree on its sign. They span 37 kJ/mol, or 14% of ωB97M-V's.", "its_parts_kJ_per_mol": {"ωB97M-V electronic energy": 278.2, "spin–orbit shift": -3.5, "PBE0-D3(BJ) zero-point energy": -7.9, "heating to 298 K": -4.7}, "PBE0-D3(BJ)_entropy_at_298_K_J_per_mol_K": -147, "ωB97M-V_Gibbs_energy_at_1_bar_kJ_per_mol": {"298 K": 306, "500 K": 335, "700 K": 364}, "D3(BJ)_dispersion's_part_of_PBE0's_value_kJ_per_mol": -6.8}, "saddle_in_PBE0-D3(BJ)": {"imaginary_wavenumber_cm⁻¹": 1567, "breaking": [{"bond": "O–H", "length_Å": 1.327, "order": 0.3}, {"bond": "Te–C", "length_Å": 2.637, "order": 0.31}], "forming": [{"bond": "C–H", "length_Å": 1.306, "order": 0.49}, {"bond": "Te–O", "length_Å": 2.257, "order": 0.46}], "moving_hydrogen's_intrinsic_charge_e": 0.27, "centre's_intrinsic_charge_e": 0.53, "atoms_Å": "Te 0.000 0.000 0.000; C 0.078 -2.836 1.861; C 0.736 -1.487 2.049; H -0.946 -2.826 2.239; H 0.622 -3.622 2.393; H 0.031 -3.122 0.809; H 1.745 -1.433 1.654; H 0.836 -1.248 3.118; C 3.064 -0.527 -0.503; C 1.697 -1.100 -0.800; H 3.128 0.518 -0.810; H 3.299 -0.568 0.562; H 3.846 -1.083 -1.029; H 1.453 -1.013 -1.866; H 1.611 -2.154 -0.538; O -1.070 0.419 1.942; H -0.114 -0.496 2.040; H -0.793 1.273 2.288"}}, "rates": {"method": "Transition-state theory for this one path, with no tunnelling or recrossing, for a free precursor molecule in 100 Pa of the co-reactant. It's capped where the step or its reverse would outrun the collisions of hard spheres 5 Å across. Where the two bind by over about 90 kJ/mol, most of the precursor can be held as their complex, and reacts more slowly than this. It's the forward rate alone, in the high-pressure limit, so a small molecule at a reactor's pressure can be far slower, and a surface far faster. The rates aren't checked against measurements, and an error of 10 kJ/mol changes one 8-fold at 300 °C. The methods share their entropies, whose error can be tenfold too, and isn't in the spread.", "200 °C": {"log10_of_the_rate_per_s": {"ωB97M-V": -26.6, "PBE0-D3(BJ)": -25.1, "r²SCAN-D4": -23.5, "ωB97M(2)": -27.2, "CCSD(T)": -27.6}, "spread_across_methods_in_powers_of_ten": 4.0, "in_ωB97M-V": {"set_by": "the saddle", "ΔH_kJ_per_mol": 263, "log10_of_the_prefactor_of_exp(−ΔH/RT)_per_s": 2.4}}, "300 °C": {"log10_of_the_rate_per_s": {"ωB97M-V": -21.5, "PBE0-D3(BJ)": -20.2, "r²SCAN-D4": -18.9, "ωB97M(2)": -22.0, "CCSD(T)": -22.2}, "spread_across_methods_in_powers_of_ten": 3.3, "in_ωB97M-V": {"set_by": "the saddle", "ΔH_kJ_per_mol": 264, "log10_of_the_prefactor_of_exp(−ΔH/RT)_per_s": 2.6}}, "400 °C": {"log10_of_the_rate_per_s": {"ωB97M-V": -17.8, "PBE0-D3(BJ)": -16.8, "r²SCAN-D4": -15.7, "ωB97M(2)": -18.2, "CCSD(T)": -18.5}, "spread_across_methods_in_powers_of_ten": 2.8, "in_ωB97M-V": {"set_by": "the saddle", "ΔH_kJ_per_mol": 265, "log10_of_the_prefactor_of_exp(−ΔH/RT)_per_s": 2.7}}}, "species": [{"species": "TeEt2", "name": "diethyltellurium", "formula": "C4H10Te", "spin": "singlet", "starts_relaxed": {"by the learned potential": 32, "by DFT, until clearly higher": 3}, "in_PBE0-D3(BJ)": {"bonds_to_the_centre": [{"ligand": "Et", "count": 2, "distances_Å": {"Te–C": 2.149}, "bond_order": 0.97, "relaxed_force_constant_N_per_m": 206, "ligand's_intrinsic_charge_e": -0.12}], "angles_degrees": {"C–Te–C": [96]}, "centre's_charge_e": {"intrinsic": 0.24, "Bader": 0.38}, "dipole_moment_D": 1.59, "highest_filled_level_eV": -5.64, "orbital_gap_eV": 5.2, "zero_point_energy_kJ_per_mol": 343.7, "entropy_at_298_K_J_per_mol_K": 370, "strongest_harmonic_infrared_bands_[cm⁻¹,km/mol]": [[1223, 36], [1235, 20], [3038, 70], [3107, 48], [3144, 29]], "atoms_Å": "Te 0.000 0.000 0.000; C 0.760 -2.599 1.488; C 0.624 -1.112 1.730; H -0.179 -3.032 1.142; H 1.056 -3.114 2.407; H 1.522 -2.815 0.736; H 1.555 -0.668 2.082; H -0.142 -0.894 2.475; C 3.015 -0.188 -0.665; C 1.666 -0.574 -1.232; H 3.084 0.888 -0.504; H 3.204 -0.679 0.292; H 3.818 -0.484 -1.346; H 1.472 -0.075 -2.183; H 1.588 -1.647 -1.406"}}, {"species": "H2O", "name": "water", "formula": "H2O", "smiles": "O", "spin": "singlet"}, {"species": "TeEt(OH)", "name": "ethyl(hydroxo)tellurium", "formula": "C2H6OTe", "spin": "singlet", "starts_relaxed": {"by the learned potential": 32, "by DFT, until clearly higher": 3}, "in_PBE0-D3(BJ)": {"bonds_to_the_centre": [{"ligand": "Et", "count": 1, "distances_Å": {"Te–C": 2.14}, "bond_order": 0.96, "relaxed_force_constant_N_per_m": 206, "ligand's_intrinsic_charge_e": -0.12}, {"ligand": "OH", "count": 1, "distances_Å": {"Te–O": 1.971}, "bond_order": 0.82, "relaxed_force_constant_N_per_m": 316, "ligand's_intrinsic_charge_e": -0.43}], "angles_degrees": {"C–Te–O": [95]}, "centre's_charge_e": {"intrinsic": 0.55, "Bader": 0.74}, "dipole_moment_D": 1.87, "highest_filled_level_eV": -5.95, "orbital_gap_eV": 4.49, "zero_point_energy_kJ_per_mol": 207.2, "entropy_at_298_K_J_per_mol_K": 341, "strongest_harmonic_infrared_bands_[cm⁻¹,km/mol]": [[350, 74], [611, 61], [1013, 48], [3042, 33], [3886, 94]], "atoms_Å": "Te 0.000 0.000 0.000; C -0.470 2.119 2.167; C 0.024 2.007 0.740; H -1.512 1.809 2.250; H 0.120 1.489 2.834; H -0.389 3.150 2.522; H 1.043 2.375 0.626; H -0.606 2.560 0.038; O 1.200 -0.722 1.387; H 2.097 -0.687 1.051"}}, {"species": "C2H6", "name": "ethane", "formula": "C2H6", "smiles": "CC", "spin": "singlet"}], "run_times": ["search over shapes, conformers and spins, with the learned potential OrbMol-v2, 4 runs (3 to 15 atoms): 12 to 66 s each on 4 vCPUs (AMD EPYC, Intel Xeon).", "PBE0-D3(BJ) relaxations and vibrations, in the DFT code (15 atoms): 143 s on 8 vCPUs (AMD EPYC).", "single points in four functionals, with PBE0's charges and bond orders, in the DFT code, 2 runs (15 to 18 atoms): 73 to 200 s each on 8 vCPUs (AMD EPYC).", "PBE0-D3(BJ) relaxations and vibrations, in the DFT code, 3 runs (3 to 10 atoms): 7 to 224 s each on 4 vCPUs (AMD EPYC).", "single points in four functionals, with PBE0's charges and bond orders, in the DFT code, 3 runs (3 to 10 atoms): 13 to 132 s each on 4 vCPUs (AMD EPYC).", "PBE0 single points without and with spin–orbit coupling, in the DFT code, 5 runs (3 to 18 atoms): 3 to 28 s each on 4 vCPUs (AMD EPYC).", "CCSD(T) in a triple-zeta basis, and MP2 in a quadruple-zeta one, in the DFT code, 3 runs (10 to 18 atoms): 33 to 202 s each on 16 vCPUs (AMD EPYC).", "CCSD(T) in a triple-zeta basis, and MP2 in a quadruple-zeta one, in the DFT code, 2 runs (3 to 8 atoms): 3 to 8 s each on 4 vCPUs (AMD EPYC).", "search for the saddle point, with the learned potential OrbMol-v2 (18 atoms): 363 s on 4 vCPUs (AMD EPYC).", "PBE0-D3(BJ) saddle search and vibrations, in the DFT code (18 atoms): 123 s on 8 vCPUs (AMD EPYC)."]}